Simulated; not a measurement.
{"formula": "Cs3PmSb2O6", "space_group": "P-3m1", "property": "relaxed structure and formation energy", "method": {"name": "r²SCAN", "program": "our DFT code", "known_error": "On compounds of trivalent lanthanides with 4f in the core in our tests, it missed measured volumes by 1.5% and five formation enthalpies by 0.1 eV per atom on average. Its competing phases and elements may have used any of our builds. Put on one zero, their energies agreed within 0.13 meV per atom in nine of ten, but about one magnetic run in fifty ended in another state."}, "notes": ["A learned potential took the relaxation's first steps, and DFT finished it. No distortion of lower symmetry was looked for, except any that an order of spins or orbitals brings, so the crystal may be unstable against one.", "The values with spin–orbit coupling rest on a further run, with no atom moved. All the others leave it out.", "The hull is built from a list of measured and predicted phases of these elements, in the same method. Most of those were relaxed by a learned potential and then loosely by DFT, which in a few left the potential's cell as it was.", "The density takes Pm's mass number as 145.", "A label such as Cs1 counts that element's sites, in the structure's order.", "The formation energy is relative to bcc Cs, double hcp Pm, rhombohedral Sb and O₂ molecules.", "Our list of phases has no other structure of this formula, so none was compared.", "Pm is calculated as trivalent, with its 4f electrons held in the core, so their moment and levels are left out. Its PAW file is pslibrary's, regenerated with an added f projector that was set by agreement with VASP.", "Holding 4f in the core leaves false steps in formation energy from one lanthanide to the next. In our tests against measurement, and relative to La₂O₃, the sesquioxides in plain r²SCAN are bound too weakly by 0.4 eV for each Pr, 0.25 for Nd and 0.1 for Sm, and too strongly by up to 0.1 for Tb to Er and 0.2 for Tm. Gd's and Lu's, with 4f in the valence, are 0.15 and 0.2 too weak on that scale. The steps are smaller in alloys. The energy above the hull mostly cancels these steps. A frozen 4f shell overstates the lanthanides' contraction. In our r²SCAN tests against measured cells, insulators' volumes were typically 2% too large with Pr or Nd and 1 to 2% too small with Dy to Tm, against 0.5% too large with Y, La or Lu.", "Promethium has no stable isotope, so this crystal is radioactive.", "The gap in r²SCAN is usually too narrow, but the 4f levels that are left out, above all Pr's and Tb's, can really lie inside a wide gap, and make the real one narrower still.", "Its values with spin–orbit coupling are our DFT code's without it, plus the changes that VASP finds in r²SCAN, since our DFT code can't add it with our PAW files that hold 4f electrons in the core."], "structure": {"cell": {"a": 6.336, "c": 7.925}, "sites": [["Cs", "1a", 0, 0, 0], ["Cs", "2d", "1/3", "2/3", 0.329], ["Pm", "1b", 0, 0, 0.5], ["Sb", "2d", "1/3", "2/3", 0.7857], ["O", "6i", 0.1764, 0.8236, 0.6724]], "relaxed_in": "r²SCAN", "before_relaxation": {"source": "a calculated one from the Alexandria database", "space_group": "P-3m1", "cell": {"a": 6.409, "c": 8.02}, "sites": [["Cs", "1a", 0, 0, 0], ["Cs", "2d", "1/3", "2/3", 0.3288], ["Pm", "1b", 0, 0, 0.5], ["Sb", "2d", "1/3", "2/3", 0.7832], ["O", "6i", 0.1751, 0.8249, 0.6716]]}}, "values": {"formation_energy_eV_per_atom": -2.111, "energy_above_hull_meV_per_atom": 0, "band_gap_eV": 3.27, "gap_is_direct": true, "least_direct_gap_eV": 3.27, "density_g_per_cm3": 5.32, "volume_Å3_per_atom": 22.96, "magnetic_order_without_4f_moments": "none", "formation_energy_with_spin_orbit_eV_per_atom": -2.105, "band_gap_with_spin_orbit_eV": 3.22, "least_direct_gap_with_spin_orbit_eV": 3.22, "dimensions_of_bonding": 3, "is_polar": false, "nearest_neighbours_Å": {"Sb–O": 1.94, "Pm–O": 2.37, "Cs–O": 3.17}, "neighbours": {"Cs1": "6 O at 3.24 Å", "Cs2": "9 O (6 at 3.17 and 3 at 3.22 Å)", "Pm": "6 O at 2.37 Å [PmO₆ octahedron]", "Sb": "3 O at 1.94 Å [SbO₃ trigonal pyramid]", "O": "1 Sb at 1.94 Å, 1 Pm at 2.37 Å and 4 Cs (2 at 3.17, 1 at 3.22 and 1 at 3.24 Å)"}, "shortest_distances_of_other_pairs_Å": {"Cs–Sb": 3.62, "Cs–Pm": 3.9}, "lowest_mixture_of_other_formulas": [{"formula": "Cs4Sb2O5", "space_group": "Pnma", "share_of_atoms": 0.655, "formation_energy_eV_per_atom": -1.652, "structure_is_by_analogy": true}, {"formula": "Pm3SbO7", "space_group": "Cmcm", "share_of_atoms": 0.306, "formation_energy_eV_per_atom": -3.142, "structure_is_by_analogy": true}, {"formula": "CsSb2", "space_group": "C2/m", "share_of_atoms": 0.024, "formation_energy_eV_per_atom": -0.461, "structure_is_by_analogy": true}, {"formula": "CsSbO2", "space_group": "C2/c", "share_of_atoms": 0.016, "formation_energy_eV_per_atom": -1.635, "structure_is_from": "the Materials Project"}], "energy_above_that_mixture_meV_per_atom": -32}, "notes_on_the_results": {"notes": ["Through its 6 O, Pm shares corners with 6 Sb. Through its 3 O, Sb shares corners with 3 Pm. That count leaves out Cs.", "No moments survive from a start with parallel spins.", "The band gap is direct, at Γ. The conduction bands are as low at A, to within 0.01 eV.", "In VASP's r²SCAN, the gap with spin–orbit coupling is 3.22 eV, against 3.27 eV without it."]}, "run_times": {"relaxation_and_ground_state": ["The learned potential PET-OMat, first guess at the structure, which DFT may not use (12 atoms): 6 s on 4 vCPUs (Intel Xeon).", "Our DFT code, r²SCAN single point, 2 runs (12 atoms): 11 s (36 k-points, spin-polarised) and 13 s (144 k-points) on 4 vCPUs (Intel Xeon).", "Our DFT code, r²SCAN relaxation (12 atoms, 36 k-points, 5 steps): 16 s on 4 vCPUs (Intel Xeon).", "Our DFT code, r²SCAN single point with band energies, 2 runs (12 atoms, 36 k-points): 13 s (bands at 51 k-points) and 14 s (bands at 27 k-points) on 4 vCPUs (Intel Xeon)."]}}